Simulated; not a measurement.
{"material": "amorphous Hf₀.₇Nb₀.₃O₁.₈₄N₀.₂ on GaN", "family": "amorphous insulators on GaN and silicon carbide", "design": {"channel": "GaN", "host": "Hf", "guest": "Nb", "share": 0.3, "nitrogen": 0.1}, "what": "one cell of amorphous Hf₀.₇Nb₀.₃O₁.₈₄N₀.₂", "formula": "Hf23Nb10N6O62", "method": "Quenched from the melt with the learned potential PET-MAD, which also gave the vibrations, and relaxed with its cell in r²SCAN (our DFT code). The gap with vibrations is from one snapshot, so its difference from the gap at rest is noisy. A gap is at Γ. It passes over one filled level for every 20 anions, and up to as many empty ones that are spread over fewer than ten atoms. The optical permittivity is from r²SCAN in VASP.", "check_against_measurements": {"summary": "Barriers for holes were compared with 18 photoemission values from three groups, mostly of simple oxides on GaN. A change of insulator within one group's values was 0.63 eV off, against 1.03 eV for predicting no change, but among the metal oxides alone it was hardly better than predicting no change. Barriers for electrons failed the same check (1.6 eV off, no better than no change), and oxynitrides, the interface's own dipole and the other properties are unchecked.", "properties": {"barrier for holes": {"bar": "missed, with an error in a change of 0.63 eV, where 0.5 was allowed and predicting no change gives 1.03", "least_change_taken_as_resolved": "0.65 eV"}}, "failed": {"barrier for electrons": "an error in a change of 1.63 eV, against a bar of 0.50 and 1.60 for predicting no change"}}, "known_limit": "Against 12 measured cases on GaN and SiC, ten of this method's conduction edges were within about 0.8 eV, as often high as low. MgO's was about 3 eV too low, and that of an oxide of Al and Ti 1.5 eV too high. So a change in the barrier for electrons between insulators was no better than predicting none.", "caveats": ["By our own rule, a cell is partly crystallised if its cations' strongest Bragg peak is over half a perfect crystal's. Glassy ones have 0.15 to 0.4 of it, and some lie between.", "The hybrid's gaps of these glasses can miss those of real films by about 2 eV either way. Silica's is 9.9 eV against a measured 8.9 (Afanas'ev and Stesmans, 2000), and MgO's barriers on GaN are 2.3 eV for holes and 0.1 for electrons, against a measured 1.2 and 2.8 (Supardan and colleagues, 2019)."], "quench_ps": 14.4, "partly_crystallised": false, "density_g_cm3": 7.346, "optical_permittivity_zz": 4.602, "gap_ev": {"r2scan": 3.465, "hse06": 4.388, "dielectric_dependent_pbe0": 4.877, "dielectric_dependent_pbe0_with_vibrations": 4.396}, "cations": {"Hf": {"anions_around": 6.435, "median_bond_angstrom": 2.117}, "Nb": {"anions_around": 5.2, "median_bond_angstrom": 1.958}}, "largest_force_left_ev_angstrom": 0.052, "structure_from_learned_potential": {"lattice_angstrom": [[11.135, 0.0, 0.0], [0.0, 11.135, 0.0], [0.0, 0.0, 11.135]], "sites_fractional": [["O", 0.9814, 0.3555, 0.7122], ["O", 0.262, 0.297, 0.3459], ["O", 0.7814, 0.5509, 0.5115], ["O", 0.9316, 0.3724, 0.1731], ["Nb", 0.3399, 0.3681, 0.4941], ["O", 0.6596, 0.8833, 0.7597], ["O", 0.821, 0.3013, 0.905], ["O", 0.6076, 0.639, 0.1161], ["N", 0.8486, 0.9693, 0.4461], ["Hf", 0.2524, 0.5928, 0.0263], ["Hf", 0.4621, 0.6983, 0.4953], ["O", 0.5229, 0.6664, 0.876], ["O", 0.3203, 0.5967, 0.2066], ["Hf", 0.4514, 0.2081, 0.6983], ["O", 0.1878, 0.2027, 0.1418], ["O", 0.438, 0.0285, 0.085], ["Hf", 0.2639, 0.8989, 0.4069], ["O", 0.5563, 0.5535, 0.599], ["O", 0.3865, 0.3921, 0.6672], ["O", 0.1858, 0.9515, 0.997], ["Nb", 0.8528, 0.248, 0.7576], ["O", 0.9584, 0.9211, 0.9029], ["O", 0.393, 0.4682, 0.9594], ["Hf", 0.2611, 0.2974, 0.9912], ["O", 0.6346, 0.1995, 0.062], ["Hf", 0.8762, 0.7767, 0.8243], ["Hf", 0.9866, 0.9609, 0.5706], ["O", 0.0987, 0.4758, 0.3321], ["O", 0.0, 0.6547, 0.8124], ["O", 0.7644, 0.6114, 0.7755], ["Nb", 0.6497, 0.0379, 0.8364], ["N", 0.7893, 0.7275, 0.9886], ["O", 0.7067, 0.9964, 0.9828], ["Nb", 0.7189, 0.5499, 0.3524], ["Hf", 0.2135, 0.6072, 0.352], ["O", 0.1473, 0.5745, 0.6194], ["Hf", 0.7961, 0.2861, 0.0943], ["Hf", 0.1489, 0.167, 0.4448], ["Nb", 0.0304, 0.0552, 0.9737], ["O", 0.2669, 0.956, 0.2259], ["O", 0.6881, 0.3795, 0.3236], ["Hf", 0.6632, 0.5877, 0.9453], ["N", 0.4829, 0.2713, 0.4933], ["O", 0.0419, 0.1316, 0.5962], ["Nb", 0.7003, 0.5056, 0.6602], ["Hf", 0.4283, 0.5406, 0.7862], ["Hf", 0.9063, 0.0423, 0.2882], ["Hf", 0.0844, 0.5069, 0.7615], ["O", 0.6917, 0.1331, 0.4885], ["O", 0.2935, 0.1346, 0.6848], ["O", 0.2626, 0.7181, 0.493], ["O", 0.5919, 0.4512, 0.8179], ["O", 0.3619, 0.5259, 0.4405], ["O", 0.5436, 0.048, 0.6524], ["O", 0.57, 0.6289, 0.3552], ["O", 0.7436, 0.3423, 0.653], ["N", 0.3497, 0.7735, 0.0534], ["O", 0.395, 0.2517, 0.8671], ["O", 0.7644, 0.1544, 0.2417], ["O", 0.7886, 0.9276, 0.1951], ["Hf", 0.2236, 0.7358, 0.6773], ["Hf", 0.7123, 0.9583, 0.5766], ["O", 0.4116, 0.7964, 0.3456], ["O", 0.0968, 0.9815, 0.4243], ["Nb", 0.6137, 0.2287, 0.3884], ["O", 0.4826, 0.986, 0.8638], ["O", 0.6782, 0.4253, 0.0394], ["O", 0.1005, 0.8534, 0.6497], ["O", 0.408, 0.6938, 0.6741], ["O", 0.1904, 0.3067, 0.5636], ["O", 0.2451, 0.6056, 0.8327], ["O", 0.3047, 0.0829, 0.4009], ["O", 0.1464, 0.7687, 0.3095], ["O", 0.4082, 0.272, 0.1015], ["O", 0.182, 0.3691, 0.8296], ["O", 0.5263, 0.1244, 0.282], ["O", 0.1112, 0.6912, 0.06], ["O", 0.1719, 0.1531, 0.9128], ["O", 0.9228, 0.154, 0.0532], ["Hf", 0.5342, 0.3176, 0.969], ["Hf", 0.1429, 0.8429, 0.145], ["O", 0.8566, 0.8619, 0.6615], ["O", 0.5846, 0.8248, 0.5466], ["O", 0.0223, 0.1939, 0.3222], ["N", 0.812, 0.6484, 0.2581], ["Hf", 0.4676, 0.8827, 0.7043], ["O", 0.3512, 0.8967, 0.571], ["Hf", 0.4645, 0.7204, 0.1915], ["Hf", 0.3429, 0.1274, 0.2182], ["Nb", 0.7453, 0.7637, 0.1468], ["Hf", 0.1405, 0.2154, 0.7366], ["N", 0.1648, 0.4336, 0.0826], ["O", 0.779, 0.0876, 0.7157], ["O", 0.3134, 0.8539, 0.8098], ["O", 0.6029, 0.2062, 0.8228], ["Hf", 0.6337, 0.0354, 0.149], ["O", 0.0152, 0.9666, 0.1522], ["O", 0.9825, 0.1414, 0.8171], ["Nb", 0.0941, 0.3515, 0.2135], ["Nb", 0.3503, 0.9196, 0.9699], ["O", 0.5847, 0.8562, 0.1702]]}, "structure_after_r2scan": {"lattice_angstrom": [[11.306, -0.295, 0.124], [-0.295, 11.056, 0.156], [0.124, 0.156, 11.061]], "sites_fractional": [["O", 0.9931, 0.3443, 0.6975], ["O", 0.2745, 0.2888, 0.3454], ["O", 0.7742, 0.5575, 0.5038], ["O", 0.9341, 0.3686, 0.1812], ["Nb", 0.3486, 0.3626, 0.4911], ["O", 0.6398, 0.8915, 0.7516], ["O", 0.8337, 0.306, 0.9066], ["O", 0.6099, 0.6382, 0.1106], ["N", 0.8547, 0.9715, 0.4489], ["Hf", 0.2455, 0.5973, 0.0256], ["Hf", 0.4678, 0.6969, 0.4949], ["O", 0.5263, 0.6657, 0.8735], ["O", 0.3131, 0.5943, 0.2086], ["Hf", 0.4549, 0.2153, 0.7004], ["O", 0.1906, 0.2006, 0.1425], ["O", 0.4379, 0.0317, 0.0867], ["Hf", 0.2711, 0.8914, 0.4027], ["O", 0.5571, 0.5646, 0.6017], ["O", 0.3882, 0.3944, 0.6631], ["O", 0.1824, 0.9487, 0.004], ["Nb", 0.8588, 0.2498, 0.7583], ["O", 0.9671, 0.9195, 0.9088], ["O", 0.3815, 0.4743, 0.9574], ["Hf", 0.2652, 0.3027, 0.9897], ["O", 0.6377, 0.2032, 0.0616], ["Hf", 0.9054, 0.7689, 0.8167], ["Hf", 0.986, 0.9432, 0.5724], ["O", 0.1048, 0.459, 0.3387], ["O", 0.9889, 0.6167, 0.8299], ["O", 0.7669, 0.6216, 0.7669], ["Nb", 0.6435, 0.0392, 0.8344], ["N", 0.7935, 0.7372, 0.9777], ["O", 0.6997, 0.0004, 0.9812], ["Nb", 0.718, 0.5562, 0.3444], ["Hf", 0.2142, 0.5989, 0.3618], ["O", 0.1391, 0.582, 0.6126], ["Hf", 0.7997, 0.2912, 0.093], ["Hf", 0.157, 0.1527, 0.4471], ["Nb", 0.0311, 0.0556, 0.9813], ["O", 0.2603, 0.9554, 0.2239], ["O", 0.6907, 0.3841, 0.3105], ["Hf", 0.6665, 0.5944, 0.9376], ["N", 0.4932, 0.2765, 0.4922], ["O", 0.0509, 0.1106, 0.6033], ["Nb", 0.699, 0.5117, 0.6604], ["Hf", 0.4266, 0.5457, 0.7854], ["Hf", 0.8965, 0.0484, 0.2822], ["Hf", 0.0884, 0.4986, 0.7587], ["O", 0.6974, 0.1371, 0.4834], ["O", 0.2987, 0.1365, 0.6919], ["O", 0.2741, 0.7171, 0.4944], ["O", 0.5883, 0.4541, 0.8139], ["O", 0.3643, 0.5251, 0.4387], ["O", 0.5392, 0.0609, 0.6481], ["O", 0.5723, 0.6314, 0.3518], ["O", 0.7539, 0.3545, 0.6617], ["N", 0.3542, 0.7708, 0.0522], ["O", 0.4005, 0.2589, 0.8695], ["O", 0.7599, 0.1596, 0.2424], ["O", 0.7756, 0.9338, 0.1982], ["Hf", 0.2221, 0.7432, 0.6767], ["Hf", 0.7113, 0.965, 0.5758], ["O", 0.4174, 0.7955, 0.3397], ["O", 0.1099, 0.9599, 0.4399], ["Nb", 0.6184, 0.2308, 0.3839], ["O", 0.4741, 0.9928, 0.8628], ["O", 0.6864, 0.4299, 0.0302], ["O", 0.0661, 0.8229, 0.6878], ["O", 0.4069, 0.702, 0.6741], ["O", 0.1966, 0.2954, 0.5605], ["O", 0.2408, 0.6081, 0.8273], ["O", 0.3112, 0.0771, 0.3998], ["O", 0.1483, 0.7571, 0.3162], ["O", 0.4117, 0.2775, 0.1014], ["O", 0.1864, 0.3643, 0.8247], ["O", 0.5251, 0.1261, 0.2829], ["O", 0.1092, 0.6924, 0.0615], ["O", 0.1737, 0.1509, 0.9149], ["O", 0.9249, 0.1534, 0.0651], ["Hf", 0.5411, 0.3176, 0.9684], ["Hf", 0.1303, 0.8407, 0.1544], ["O", 0.8431, 0.8615, 0.6683], ["O", 0.5714, 0.8435, 0.5364], ["O", 0.0309, 0.182, 0.3272], ["N", 0.8126, 0.6602, 0.2476], ["Hf", 0.4544, 0.8965, 0.7], ["O", 0.3207, 0.9038, 0.5846], ["Hf", 0.4654, 0.7126, 0.189], ["Hf", 0.3448, 0.1309, 0.2166], ["Nb", 0.7413, 0.7707, 0.1343], ["Hf", 0.1434, 0.209, 0.7372], ["N", 0.1626, 0.4295, 0.0795], ["O", 0.777, 0.0936, 0.7143], ["O", 0.3063, 0.8539, 0.8149], ["O", 0.6047, 0.2094, 0.824], ["Hf", 0.6265, 0.0371, 0.1501], ["O", 0.0067, 0.9606, 0.1598], ["O", 0.98, 0.1438, 0.8268], ["Nb", 0.0926, 0.3438, 0.215], ["Nb", 0.345, 0.9204, 0.9747], ["O", 0.5802, 0.8545, 0.1547]]}, "run_times": ["r²SCAN and HSE06 on the channel's crystal in our DFT code (4 atoms): 11 s on 16 vCPUs (Intel Xeon).", "melt, quench and vibrations of the glass with PET-MAD, 6 runs (101 atoms): 1,010 to 2,439 s each on 4 vCPUs (AMD EPYC, Intel Xeon).", "r²SCAN relaxation of the glass in our DFT code, 6 runs (101 atoms): 142 to 716 s each on 16 vCPUs (AMD EPYC, Intel Xeon).", "levels of the glass in our DFT code, once with HSE06 and twice with dielectric-dependent PBE0, 6 runs (101 atoms): 367 to 940 s each on 16 vCPUs (AMD EPYC, Intel Xeon).", "melt and quench of the insulator on the channel with PET-MAD, 10 runs (280 atoms): 668 to 1,831 s each on 16 vCPUs (AMD EPYC, Intel Xeon).", "r²SCAN relaxation of the stack in our DFT code, 10 runs (370 atoms): 425 to 1,279 s each on 16 vCPUs (Intel Xeon)."]}